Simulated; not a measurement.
{"formula": "C10H14N8O4S2", "space_group": "P2_1/c", "property": "point defect", "of": {"defect": "F on O's site", "site": ["O", "4e", 0.4067, 0.5434, 0.6483]}, "method": {"name": "HSE06 supercell at one k-point, with the atoms held where r²SCAN+rVV10 left them after a search in PBEsol, and corrected for its size", "program": "VASP 6.6.1, with our DFT code for the band gap and the permittivities, and pydefect 0.10.1 for the correction"}, "notes": ["Charges from +1 to −1 were calculated, in a supercell of 152 atoms whose images lie 12.1 Å apart. There, at one mean-value k-point, away from Γ, VASP relaxed twelve defect structures with PBEsol, and then, with r²SCAN+rVV10, the best at each charge that the defect held. A relaxation stops, often at its first step in the second functional, once it is predicted to gain under 4 meV more in the first or 8 meV in the second, and that gain is counted. One that runs out of steps may have up to 50 meV left. The size correction (after Kumagai and Oba) uses a static permittivity of 3.3 to 4.2 by axis. Of two sites it is on the one that is lowest at a charge of +1, by 0.09 eV in PBEsol. Its other charges were started only there, and on another site its levels may differ.", "Only the nearest neighbours are listed, so longer bonds may be left out.", "The remaining notes are on the crystal's structure and ground state.", "In a crystal of molecules, the gap in r²SCAN+rVV10 was typically 35 to 45% narrower than by G₀W₀ in our tests."], "caution": "Some of these results are doubtful; see the notes after them.", "values": {"host_band_gap_eV": 4.99, "stable_charges": [1, -1], "transition_levels": [{"charges": "+1/-1", "above_valence_band_eV": 2.78, "below_conduction_band_eV": 2.21}]}, "structure": {"cell": {"a": 6.108, "b": 11.164, "c": 10.744, "beta": 93.08}, "sites": [["C", "4e", 0.0303, 0.2206, 0.4942], ["C", "4e", 0.2488, 0.5987, 0.0081], ["C", "4e", 0.3207, 0.0551, 0.1563], ["C", "4e", 0.3888, 0.1596, 0.0785], ["C", "4e", 0.4537, 0.5379, 0.0511], ["H", "4e", 0.0957, 0.7135, 0.2518], ["H", "4e", 0.1479, 0.0076, 0.2939], ["H", "4e", 0.2748, 0.6925, 0.6913], ["H", "4e", 0.3835, 0.2433, 0.1304], ["H", "4e", 0.4209, 0.0169, 0.6326], ["H", "4e", 0.429, 0.1065, 0.4163], ["H", "4e", 0.4495, 0.6417, 0.4546], ["O", "4e", 0.1641, 0.0787, 0.2316], ["O", "4e", 0.4067, 0.5434, 0.6483], ["N", "4e", 0.0445, 0.1614, 0.5999], ["N", "4e", 0.1339, 0.5847, 0.9023], ["N", "4e", 0.151, 0.6839, 0.0765], ["N", "4e", 0.2246, 0.7201, 0.1957], ["S", "4e", 0.2074, 0.1726, 0.9388]], "relaxed_in": "r²SCAN+rVV10", "starting_structure": "a measured one from the Crystallography Open Database"}, "ground_state": {"method": "r²SCAN+rVV10", "program": "our DFT code", "energy_above_hull_meV_per_atom": 243, "magnetic_order": "none"}, "notes_on_the_results": {"notes": ["VASP then ran HSE06 on three of the defect's structures and on the perfect cell, with the atoms held. Those are the states that were stable in r²SCAN or might become so, and the hybrid hasn't tested any other charge. The valence-band top is the perfect cell's highest level, moved by r²SCAN's step from its k-point to the true top, and the gap of 5.0 eV is HSE06's by our DFT code.", "As the Fermi level rises through the gap, the defect's charge goes from +1 to −1. (+1/−1) lies 2.78 eV above the valence-band top and 2.21 eV below the conduction-band bottom. It takes more than one electron at once (negative U), and there the charge 0 lies 0.28 eV higher.", "Counting from the valence-band top, the study from r²SCAN+rVV10's energies, in the same gap, has (+1/−1) at 2.65 eV.", "At a charge of +1, it has 1 C at 1.37 Å, where O had 1 C at 1.22 Å. At a charge of −1, it has 1 C at 1.43 Å, where O had 1 C at 1.22 Å, and lies 0.9 Å off the site, and one H atom has moved 2.2 Å off its site.", "At a charge of 0, HSE06 leaves a force of 0.7 eV/Å, net of any in the perfect cell, on an atom of a localised state that misses being stable by 0.28 eV, so that state might gain up to some tenths of an eV by relaxing.", "HSE06 often makes so wide a gap too narrow, by a few tenths of an eV or, in the widest, by over 2 eV, so levels may lie further from one edge or both than is given, and one just inside the true gap may be missed.", "The remaining notes are on the crystal's structure and ground state.", "Its volume ends 6% smaller than in the measured structure from which it began. The calculation leaves out thermal and zero-point expansion."], "on_the_method": {"known_error": "Twenty donors' levels were 0.13 eV from measured ones on average, but the eight deeper than 0.1 eV were 0.3 off and the worst 1.2."}}, "run_times": {"this_property": ["Our DFT code, r²SCAN single point, 2 runs (76 atoms): 15 s (16 k-points) and 33 s (54 k-points) on 16 vCPUs (Intel Xeon).", "Our DFT code, r²SCAN single point with band energies, 4 runs (76 atoms): from 27 s (16 k-points, bands at 26 k-points) to 85 s (16 k-points, bands at 64 k-points) on 16 vCPUs (Intel Xeon), summing to 3.3 min.", "Our DFT code, HSE06 single point with band energies (76 atoms, 12 k-points, bands at 2 k-points): 3.6 min on 32 vCPUs (Intel Xeon).", "Our DFT code, r²SCAN DFPT Γ-point phonons, permittivity and Born charges with their ground state (76 atoms, 16 k-points, further k-points of its own for the field's response): 3.4 min on 16 vCPUs (AMD EPYC).", "pydefect, finite-size charge corrections, 15 runs: 2 to 4 s each on 4 vCPUs, summing to 37 s.", "Its runs, timed or not, include those on the perfect crystal, and the semilocal search for the defect's structures."]}}